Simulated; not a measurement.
{"formula": "SiC", "space_group": "R3m", "property": "Seebeck coefficient against doping and temperature", "of": {"carriers": "electrons"}, "method": {"name": "Boltzmann equation at a constant relaxation time, on r²SCAN's bands with spin–orbit coupling", "program": "The DFT code and BoltzTraP2 26.3.1", "known_error": "In our only tests with gaps over 1 eV in r²SCAN, on three oxides and TiCoSb, whose gaps reach 2.2 eV, it fell short of all 14 measured coefficients, typically by a third. Our checks add no k-points between the lines that a note describes, so a value can occasionally be off by several times what they show, above all where many bands cross near an edge, as in a supercell."}, "notes": ["Each mass is that of one parabolic band with as many electrons and the same conductivity or Seebeck coefficient.", "While one sign of carrier conducts, the coefficient depends on how the relaxation time changes with energy, and not on its length. The second set of values has scattering in proportion to the density of states, which in doped crystals missed measurements by more, nearly always falling short, and sometimes had the wrong sign.", "Doping only moves the Fermi level in the static crystal's bands, which is crude at 10²¹ per cm³. Phonon drag and polarons are left out, and whether the crystal can be so doped or so heated isn't calculated.", "The remaining notes are on the crystal's structure and ground state.", "The gap in r²SCAN is typically 20 to 30% too narrow, by our tests."], "caution": "Some of these results are doubtful; see the notes after them.", "structure": {"cell": {"a": 3.078, "c": 128.457}, "sites": [["Si", "3a", 0, 0, 0], ["Si", "3a", 0, 0, 0.0392], ["Si", "3a", 0, 0, 0.0784], ["Si", "3a", 0, 0, 0.1177], ["Si", "3a", 0, 0, 0.1569], ["Si", "3a", 0, 0, 0.1961], ["Si", "3a", 0, 0, 0.2353], ["Si", "3a", 0, 0, 0.2745], ["Si", "3a", 0, 0, 0.3138], ["Si", "3a", 0, 0, 0.3922], ["Si", "3a", 0, 0, 0.4706], ["Si", "3a", 0, 0, 0.549], ["Si", "3a", 0, 0, 0.6275], ["Si", "3a", 0, 0, 0.6863], ["Si", "3a", 0, 0, 0.7647], ["Si", "3a", 0, 0, 0.8432], ["Si", "3a", 0, 0, 0.9216], ["C", "3a", 0, 0, 0.0147], ["C", "3a", 0, 0, 0.0539], ["C", "3a", 0, 0, 0.0931], ["C", "3a", 0, 0, 0.1324], ["C", "3a", 0, 0, 0.1716], ["C", "3a", 0, 0, 0.2108], ["C", "3a", 0, 0, 0.25], ["C", "3a", 0, 0, 0.2892], ["C", "3a", 0, 0, 0.3285], ["C", "3a", 0, 0, 0.4069], ["C", "3a", 0, 0, 0.4854], ["C", "3a", 0, 0, 0.5638], ["C", "3a", 0, 0, 0.6422], ["C", "3a", 0, 0, 0.701], ["C", "3a", 0, 0, 0.7795], ["C", "3a", 0, 0, 0.8579], ["C", "3a", 0, 0, 0.9363]], "relaxed_in": "r²SCAN", "starting_structure": "a measured one from the Crystallography Open Database"}, "values": {"net_doping_per_cm3": [1e+18, 1e+19, 1e+20, 1e+21], "seebeck_coefficient_microvolt_per_K": {"300 K": [-460, -262, -76, -41], "600 K": [-524, -326, -136, -77], "900 K": [-578, -380, -194, -108]}, "seebeck_coefficient_with_scattering_by_density_of_states_microvolt_per_K": {"300 K": [-457, -259, -72, -7], "600 K": [-510, -312, -111, -11], "900 K": [-538, -340, -140, -22]}, "seebeck_coefficient_by_axis_microvolt_per_K": {"a": {"300 K": [-460, -262, -76, -41], "600 K": [-524, -326, -136, -77], "900 K": [-577, -380, -194, -108]}, "c": {"300 K": [-374, -176, null, null], "600 K": [-531, -344, null, null], "900 K": [null, null, null, null]}}, "conductivity_over_relaxation_time_1e18_per_ohm_m_s": {"300 K": [0.056, 0.55, 5.4, 47], "600 K": [0.054, 0.54, 5.2, 47], "900 K": [0.052, 0.52, 5.1, 47]}, "conductivity_over_relaxation_time_by_axis_1e18_per_ohm_m_s": {"a": {"300 K": [0.083, 0.83, 8.0, 70], "600 K": [0.081, 0.8, 7.8, 70], "900 K": [0.078, 0.78, 7.6, 70]}, "c": {"300 K": [0.00075, 0.0064, 0.02, null], "600 K": [0.00046, 0.0044, null, null], "900 K": [null, null, null, null]}}, "fermi_level_above_the_conduction_band_bottom_eV": {"300 K": [-0.08, -0.02, 0.09, 0.46], "600 K": [-0.21, -0.08, 0.08, 0.45], "900 K": [-0.35, -0.17, 0.05, 0.42]}, "conductivity_mass_in_electron_masses": {"300 K": [0.51, 0.51, 0.53, 0.6], "600 K": [0.52, 0.52, 0.54, 0.6], "900 K": [0.54, 0.54, 0.55, 0.6]}, "seebeck_mass_in_electron_masses": {"300 K": [0.77, 0.75, 0.57, 1.4], "600 K": [0.63, 0.63, 0.57, 1.3], "900 K": [0.64, 0.64, 0.66, 1.3]}, "highest_power_factor_over_relaxation_time_1e10_W_per_m_K2_s": {"300 K": 7.8, "600 K": 28, "900 K": 55}, "doping_at_that_power_factor_per_cm3": {"300 K": 1e+21, "600 K": 1e+21, "900 K": 1e+21}, "seebeck_coefficient_at_that_power_factor_microvolt_per_K": {"300 K": -41, "600 K": -77, "900 K": -108}, "with_a_coefficient_of_at_least_100_microvolt_per_K": {"highest_power_factor_over_relaxation_time_1e10_W_per_m_K2_s": {"300 K": 4.7, "600 K": 9.8}, "doping_at_that_power_factor_per_cm3": {"300 K": 3e+19, "600 K": 8e+19}, "seebeck_coefficient_at_that_power_factor_microvolt_per_K": {"300 K": -170, "600 K": -156}}, "gap_of_these_bands_eV": 2.4}, "ground_state": {"method": "r²SCAN", "program": "dft", "energy_above_hull_meV_per_atom": 0, "magnetic_order": "none"}, "notes_on_the_results": {"notes": ["The bands have a gap of 2.40 eV, against a gap of 2.41 eV without spin–orbit coupling.", "The sums count the calculated bands' states within 1.2 eV of the band edges, with BoltzTraP2's limit on the Fermi function's argument (fd._FD_XMAX) set to 60. For the second set, our script finds the mean squared velocity at each energy in bins of 0.005 meV, on up to eight randomly shifted k-meshes.", "BoltzTraP2 interpolated the bands from 416 k-points that symmetry leaves distinct, and misses further points near the edges by about 3 meV. The crystal's lattice planes lie up to 42.8 Å apart, so each k-point near a band edge was put on a line of 16 across the zone, at right angles to those planes. As a check, the sums were repeated with lines of half as many, and with a Fourier series that is smoother from one line to the next, each time with other random shifts. That changes the given tables of Seebeck coefficients and conductivities by 5% or less, with a coefficient's size taken as at least 86 μV/K and at most 500. Any that it changes by over 5%, or doesn't give, is null, as is an axis's coefficient wherever its conductivity is. So is any mass or power factor that rests on one, or itself changes by over 10%, or whose best doping isn't settled.", "The values without an axis are for grains of all orientations side by side. It can conduct under 5% as well along c as it does at best, so the coefficient there is of little use.", "The highest power factor is sought among the dopings of 10¹⁷ to 10²¹ per cm³ that give the coefficient the carriers' own sign, and leave the Fermi level within 0.5 eV of the gap. At 300, 600 and 900 K it is still rising at one of those limits. At 300 and 600 K its coefficient is under 100 μV/K in size, so the carriers' own conduction of heat would leave a poor thermoelectric."]}, "run_times": {"this_property": ["r²SCAN+SOC single point with band energies, 3 runs (34 atoms, 64 k-points): from 22 s (bands at 21 k-points) to 51 s (bands at 66 k-points) on 16 vCPUs (AMD EPYC), summing to 97 s.", "r²SCAN+SOC single point with band energies, 2 runs (34 atoms, 64 k-points): 1.9 min (bands at 174 k-points) and 2.6 min (bands at 175 k-points) on 16 vCPUs (Intel Xeon).", "BoltzTraP2, band interpolation and Boltzmann transport (34 atoms, 82 bands, 416 irreducible k-points): 21 min on 16 vCPUs (Intel Xeon).", "BoltzTraP2, band interpolation and Boltzmann transport, 2 runs (34 atoms, 82 bands): 1.9 min (216 irreducible k-points) and 8.2 min (416 irreducible k-points) on 4 vCPUs (AMD EPYC).", "Together these used 8.0 vCPU-hours."]}}